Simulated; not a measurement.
{"formula": "Si3N4", "space_group": "P6_3/m", "property": "a dopant's or impurity's charge states, levels and formation energy", "of": {"defect": "interstitial B"}, "series": ["Guests between the atoms in Si3N4 (P6_3/m)", "B between the atoms in different crystals"], "results": {"r²SCAN": {"method": {"name": "r²SCAN supercell at one k-point, searched from several starting structures in PBEsol, with more supplied afterwards, corrected for its size, and set against HSE06's band edges, with the energies of the states that are stable or nearly so from a larger supercell of 168 atoms", "program": "VASP 6.6.1 for the supercells and the alignment of the band edges, and our DFT code for the host's permittivities, gap in HSE06 and competing phases, with our own scripts for the search, the relaxations and the size correction", "known_error": "As it's run here, against 10 measured levels of interstitials (all in Si or Ge), this method was 0.08 eV off on average, or 7% of the gap (18% at worst), where guessing mid-gap is 27% off. Any that it didn't find in the gap (2) count as at its edge. That passed our mark. The tests of the method as it's run here weren't blind: the calculation, and our rules for which values count, were refined after results on those cases had been seen, though nothing was fitted to them. Formation energies were checked only for 8 interstitial 3d metals in Si, and were 0.43 eV (16%) from measured ones on average, and mostly too low.", "formation_energies": "They are VASP's, all lowered by 0.01 eV, which is our DFT code's difference from it on single points at a charge of +1, each with its own elements. That is because VASP's PAW files here are lighter."}, "values": {"host_band_gap_in_HSE06_eV": 5.77, "stable_charges": [3, 2, 1, 0, -2, -3], "further_charges_may_be_stable": true, "transition_levels": [{"charges": "+3/+2", "above_valence_band_eV": 1.07, "below_conduction_band_eV": 4.7}, {"charges": "+2/+1", "above_valence_band_eV": 1.72, "below_conduction_band_eV": 4.05}, {"charges": "+1/0", "above_valence_band_eV": 3.46, "below_conduction_band_eV": 2.31}, {"charges": "0/-2", "above_valence_band_eV": 3.6, "below_conduction_band_eV": 2.17}, {"charges": "-2/-3", "above_valence_band_eV": 3.86, "below_conduction_band_eV": 1.91}], "formation_energy_with_fermi_level_at_valence_band_top_eV": {"+3": 0.17, "+2": 1.24, "+1": 2.96, "0": 6.41, "-1": 10.03, "-2": 13.6, "-4": 23.86, "-5": 29.74}, "formation_energy_with_fermi_level_in_mid_gap_eV": 5.84, "growth_for_these_energies": {"favours_the_defect": "most", "chemical_potentials_from_elements_at_0_K_eV": {"B": -0.51}, "in_equilibrium_with": ["elemental Si", "solid BN from the Materials Project"]}, "unpaired_electrons": {"+3": 0, "+2": 1, "+1": 0, "0": 1, "-2": 1, "-3": 0}, "capture_of_a_carrier": {"charge_before": 0, "captures": "hole", "zero_phonon_line_eV": 3.46, "relaxation_energy_eV": 0.86, "mean_phonon_energy_meV": 69, "huang_rhys_factor": 12.6, "classical_barrier_to_nonradiative_capture_eV": 1.95, "emission_peak_if_radiative_eV": 2.59, "emission_width_at_300_K_eV": 0.61}}, "bader_charges": {"method": "Bader's partition of r²SCAN's density in our DFT code, on VASP's structures and spins, in units of e. They are usually much smaller than formal charges.", "by_the_cell's_charge": {"+3": {"guest": 2.26, "nearest_neighbours": [{"element": "N", "count": 3, "mean_charge": -2.4, "in_the_perfect_crystal": -2.41}]}, "+2": {"guest": 1.62, "nearest_neighbours": [{"element": "N", "count": 3, "mean_charge": -2.43, "in_the_perfect_crystal": -2.41}]}, "+1": {"guest": 2.24, "nearest_neighbours": [{"element": "N", "count": 4, "mean_charge": -2.34, "in_the_perfect_crystal": -2.41}]}, "0": {"guest": 2.25, "nearest_neighbours": [{"element": "N", "count": 3, "mean_charge": -2.37, "in_the_perfect_crystal": -2.41}]}, "−2": {"guest": -1.64, "nearest_neighbours": [{"element": "N", "count": 1, "mean_charge": -1.6, "in_the_perfect_crystal": -2.41}]}, "−3": {"guest": -1.76, "nearest_neighbours": [{"element": "Si", "count": 2, "mean_charge": 2.98, "in_the_perfect_crystal": 3.22}, {"element": "N", "count": 1, "mean_charge": -2.31, "in_the_perfect_crystal": -2.41}]}}}, "second_code": {"method": "Our DFT code repeated the stable states in r²SCAN as single points on VASP's structures and spins, with its own PAW files and its own energies of the elements. It then searched each for a lower electronic state, with the spin free and the atoms held. The structures, the band edges, any change in a larger supercell and any hydrogen-like estimate are taken from the first calculation, so those aren't checked.", "levels_above_valence_band": {"(+3/+2)": {"VASP_eV": 1.07, "dft_eV": 1.12, "difference_as_percent_of_the_gap": 0.9}, "(+2/+1)": {"VASP_eV": 1.72, "dft_eV": 1.75, "difference_as_percent_of_the_gap": 0.7}, "(+1/0)": {"VASP_eV": 3.46, "dft_eV": 3.48, "difference_as_percent_of_the_gap": 0.4}, "(0/−2)": {"VASP_eV": 3.6, "dft_eV": 3.58, "difference_as_percent_of_the_gap": -0.2}, "(−2/−3)": {"VASP_eV": 3.86, "dft_eV": 3.79, "difference_as_percent_of_the_gap": -1.2}}, "formation_energy_from_the_elements_in_mid_gap": {"VASP_eV": 5.34, "dft_eV": 5.33, "difference_as_percent": -0.2}, "search_by_charge": {"+3": "It found no state more than 0.05 eV lower.", "+2": "It found no state more than 0.05 eV lower.", "+1": "It found no state more than 0.05 eV lower.", "0": "It found no state more than 0.05 eV lower.", "−2": "It found no state more than 0.05 eV lower.", "−3": "It found no state more than 0.05 eV lower."}}, "g0w0": {"method": "Our DFT code ran G₀W₀ from r²SCAN, without spin–orbit coupling, on the host's own cell, with a k-mesh of 5×2×2, and on the defect's closed shells, with the supercell's 84 sites and one k-point. A closed shell's quasiparticle gives the level with the atoms held, and our own code corrects that for the cell's size, taking its charge as a point. VASP's energy of the relaxation that follows is added where an electron leaves, and subtracted where one arrives. A level that takes several electrons at once is the mean of its steps. These levels weren't converged in the cell's size or checked against measurements, and a d or f level can depend strongly on the functional from which G₀W₀ starts.", "host's_gap_eV": 6.63, "levels": {"(+3/+2)": {"r²SCAN's_level_as_percent_of_HSE06's_gap": 19, "G₀W₀'s_level_above_its_valence_band_eV": 1.47, "as_percent_of_its_gap": 22, "steps": [{"from_charge": 3, "to_charge": 2, "G₀W₀'s_level_with_the_atoms_held_eV": 2.58, "r²SCAN's_relaxation_energy_eV": 1.12, "change_in_a_larger_supercell_eV": 0.01}]}, "(+2/+1)": {"r²SCAN's_level_as_percent_of_HSE06's_gap": 30, "G₀W₀'s_level_above_its_valence_band_eV": 1.67, "as_percent_of_its_gap": 25, "steps": [{"from_charge": 1, "to_charge": 2, "G₀W₀'s_level_with_the_atoms_held_eV": 0.01, "r²SCAN's_relaxation_energy_eV": 1.72, "change_in_a_larger_supercell_eV": -0.05, "doubt": "The guest has a host atom's site at a charge of +1 but not at +2, so this relaxation energy includes that rearrangement."}]}, "(+1/0)": {"r²SCAN's_level_as_percent_of_HSE06's_gap": 60, "G₀W₀'s_level_above_its_valence_band_eV": 3.85, "as_percent_of_its_gap": 58, "steps": [{"from_charge": 1, "to_charge": 0, "G₀W₀'s_level_with_the_atoms_held_eV": 5.15, "r²SCAN's_relaxation_energy_eV": 1.31, "change_in_a_larger_supercell_eV": 0.01}]}, "(0/−2)": {"r²SCAN's_level_as_percent_of_HSE06's_gap": 62, "G₀W₀'s_level_above_its_valence_band_eV": 3.89, "as_percent_of_its_gap": 59, "steps": [{"from_charge": -1, "to_charge": 0, "G₀W₀'s_level_with_the_atoms_held_eV": 1.44, "r²SCAN's_relaxation_energy_eV": 2.37, "change_in_a_larger_supercell_eV": -0.02}, {"from_charge": -1, "to_charge": -2, "G₀W₀'s_level_with_the_atoms_held_eV": 5.64, "r²SCAN's_relaxation_energy_eV": 1.74, "change_in_a_larger_supercell_eV": 0.09}]}, "(−2/−3)": {"r²SCAN's_level_as_percent_of_HSE06's_gap": 67, "G₀W₀'s_level_above_its_valence_band_eV": 4.02, "as_percent_of_its_gap": 61, "steps": [{"from_charge": -3, "to_charge": -2, "G₀W₀'s_level_with_the_atoms_held_eV": 2.94, "r²SCAN's_relaxation_energy_eV": 1.29, "change_in_a_larger_supercell_eV": -0.22}]}}}}, "HSE06": {"method": {"name": "HSE06 supercell at one k-point, with the atoms relaxed from where r²SCAN left them after a search in PBEsol, and also from where the other hybrid did, and from the structures that were supplied afterwards, and corrected for its size, with r²SCAN's changes of energy in a larger supercell of 168 atoms", "program": "Our DFT code, after the semilocal runs in VASP 6.6.1, with our own scripts for the search, the relaxations and the size correction", "known_error": "As it's run here, against 9 measured levels of interstitials (all in Si or Ge), this method was 0.13 eV off on average, or 12% of the gap (28% at worst), where guessing mid-gap is 26% off. Any that it didn't find in the gap (2) count as at its edge. That missed our pass mark, since it lacked over a fifth of the levels. It gave no value for 1 more. The tests of the method as it's run here weren't blind: the calculation, and our rules for which values count, were refined after results on those cases had been seen, though nothing was fitted to them."}, "values": {"host_band_gap_eV": 5.77, "stable_charges": [3, 2, 1, 0, -1, -3], "further_charges_may_be_stable": true, "transition_levels": [{"charges": "+3/+2", "above_valence_band_eV": 1.09, "below_conduction_band_eV": 4.68}, {"charges": "+2/+1", "above_valence_band_eV": 1.66, "below_conduction_band_eV": 4.11}, {"charges": "+1/0", "above_valence_band_eV": 3.48, "below_conduction_band_eV": 2.28}, {"charges": "0/-1", "above_valence_band_eV": 3.54, "below_conduction_band_eV": 2.23}, {"charges": "-1/-3", "below_conduction_band_eV": 2.18}], "capture_of_a_carrier": {"charge_before": 0, "captures": "hole", "zero_phonon_line_eV": 3.48, "relaxation_energy_eV": 0.92, "mean_phonon_energy_meV": 69, "huang_rhys_factor": 13.4, "classical_barrier_to_nonradiative_capture_eV": 1.79, "emission_peak_if_radiative_eV": 2.57, "emission_width_at_300_K_eV": 0.63}}}, "DD-RSH-CAM": {"method": {"name": "DD-RSH-CAM supercell at one k-point, with the atoms relaxed from where r²SCAN left them after a search in PBEsol, and also from where the other hybrid did, and from the structures that were supplied afterwards, and corrected for its size, with r²SCAN's changes of energy in a larger supercell of 168 atoms", "program": "Our DFT code, after the semilocal runs in VASP 6.6.1, with our own scripts for the search, the relaxations and the size correction", "known_error": "As it's run here, against 9 measured levels of interstitials (all in Si or Ge), this method was 0.23 eV off on average, or 20% of the gap (54% at worst), and mostly too high, where guessing mid-gap is 26% off. Any that it didn't find in the gap (2) count as at its edge. That missed our pass mark, since it lacked over a fifth of the levels. It gave no value for 1 more. The tests of the method as it's run here weren't blind: the calculation, and our rules for which values count, were refined after results on those cases had been seen, though nothing was fitted to them."}, "values": {"host_band_gap_eV": 6.87, "stable_charges": [3, 2, 1, -1, -3, -5], "further_charges_may_be_stable": true, "transition_levels": [{"charges": "+3/+2", "above_valence_band_eV": 1.77, "below_conduction_band_eV": 5.1}, {"charges": "+2/+1", "above_valence_band_eV": 2.62}, {"charges": "+1/-1", "above_valence_band_eV": 4.07, "below_conduction_band_eV": 2.8}, {"charges": "-1/-3", "below_conduction_band_eV": 2.62}, {"charges": "-3/-5", "below_conduction_band_eV": 0.02}]}}}, "formation_energy_from_the_elements_in_mid_gap": {"about": "The guest comes from its element at 0 K, and any atom that it replaces returns to its own, so no compound limits their chemical potentials. The Fermi level is in the middle of HSE06's gap, and each method has its own lowest charge there. The elements have r²SCAN's structures and magnetic orders in each method, but for weak moments and moves worth under 0.05 eV, and any change that r²SCAN found in a larger supercell is added in each, except as the notes on HSE06 say. Unless it's noted otherwise, the r²SCAN and rev-vdW-DF2 values are VASP's, shifted by our DFT code's difference from it on single points in r²SCAN. The HSE06 value comes from the same code and supercells as its levels, with no dispersion forces. The rev-vdW-DF2 value comes from single points in VASP on r²SCAN's structures and spins, at each charge within 0.5 eV of the lowest in r²SCAN. HSE06's and rev-vdW-DF2's formation energies haven't been checked against measurements.", "r²SCAN": {"program": "VASP, shifted towards our DFT code", "charge": 1, "energy_eV": 5.33}, "HSE06": {"program": "our DFT code", "charge": 1, "energy_eV": 5.26, "by_charge_with_fermi_level_at_valence_band_top_eV": {"+3": -0.37, "+2": 0.72, "+1": 2.37, "0": 5.86, "−1": 9.39}}, "rev-vdW-DF2": {"program": "VASP, shifted towards our DFT code", "charge": 1, "energy_eV": 4.49}}, "explaining_quantities": {"about": "These are for the first supercell, and the charges that came out stable, except those whose energy is only an estimate. Each functional relaxes from the last one's structure, and stops once it's predicted to gain under 8 meV more (16 in r²SCAN, after its first step), so distances may be a few hundredths of an Å off its own minimum, or still the last one's. One k-point can split bonds that should be equal, by as much as 6% for a soft centre in a narrow gap, and so a splitting of that size doesn't show a real distortion. A guest's move off its site may be false too. Orbitals are Kohn–Sham ones at the supercell's one k-point, which misses the band edges, and count from that functional's own valence-band top with no correction for the cell's charge, so they aren't transition levels. The nearest atoms needn't all be bonded.", "host_band_edges_on_r²SCAN's_structure_with_the_mean_potentials_aligned": {"r²SCAN": {"valence_band_top_eV": 0.0, "conduction_band_bottom_eV": 4.98}, "HSE06": {"valence_band_top_eV": -0.69, "conduction_band_bottom_eV": 5.08}}, "host_static_permittivity_in_r²SCAN_principal_values": [7.8, 7.8, 7.8], "r²SCAN": {"moments_and_shares": "within VASP's atomic spheres", "by_charge": {"+3": {"nearest_atoms_Å": {"N": [1.44, 1.45, 1.51], "Si": [2.13]}, "largest_move_of_a_host_atom_Å": 0.26, "the_cell's_moment_μB": 0, "highest_filled_orbital": {"eV": -0.41, "percent_on_the_guest": 0}, "lowest_empty_orbital": {"eV": 2.29, "percent_on_the_guest": 51}}, "+2": {"no_atom_moved_in_this_functional": true, "nearest_atoms_Å": {"N": [1.51, 1.52, 1.6], "Si": [2.19]}, "largest_move_of_a_host_atom_Å": 0.22, "the_cell's_moment_μB": 1, "moment_on_the_guest_μB": 0.35, "highest_filled_orbital": {"eV": 0.77, "percent_on_the_guest": 46}, "lowest_empty_orbital": {"eV": 2.97, "percent_on_the_guest": 48}}, "+1": {"nearest_atoms_Å": {"N": [1.47, 1.65, 1.66, 1.74]}, "largest_move_of_a_host_atom_Å": 2.03, "the_cell's_moment_μB": 0, "highest_filled_orbital": {"eV": 0.34, "percent_on_the_guest": 0}, "lowest_empty_orbital": {"eV": 3.91, "percent_on_the_guest": 0}}, "0": {"nearest_atoms_Å": {"N": [1.5, 1.54, 1.62, 1.98]}, "largest_move_of_a_host_atom_Å": 2.22, "the_cell's_moment_μB": 1, "moment_on_the_guest_μB": 0.0, "highest_filled_orbital": {"eV": 2.62, "percent_on_the_guest": 0}, "lowest_empty_orbital": {"eV": 4.19, "percent_on_the_guest": 1}}, "-2": {"nearest_atoms_Å": {"N": [1.5], "Si": [1.86, 1.88, 1.88]}, "largest_move_of_a_host_atom_Å": 1.9, "the_cell's_moment_μB": 1, "moment_on_the_guest_μB": -0.01, "highest_filled_orbital": {"eV": 1.54, "percent_on_the_guest": 12}, "lowest_empty_orbital": {"eV": 3.41, "percent_on_the_guest": 3}}, "-3": {"no_atom_moved_in_this_functional": true, "nearest_atoms_Å": {"N": [1.53], "Si": [1.86, 1.86, 1.89]}, "largest_move_of_a_host_atom_Å": 1.91, "the_cell's_moment_μB": 0, "highest_filled_orbital": {"eV": 1.57, "percent_on_the_guest": 7}, "lowest_empty_orbital": {"eV": 5.27, "percent_on_the_guest": 1}}}}, "HSE06": {"moments_and_shares": "Hirshfeld's and Voronoi's, in our DFT code", "by_charge": {"+3": {"nearest_atoms_Å": {"N": [1.44, 1.45, 1.51], "Si": [2.13]}, "largest_move_of_a_host_atom_Å": 0.27, "the_cell's_moment_μB": 0, "highest_filled_orbital": {"eV": -0.43, "percent_on_the_guest": 0}, "lowest_empty_orbital": {"eV": 3.15, "percent_on_the_guest": 39}}, "+2": {"nearest_atoms_Å": {"N": [1.51, 1.51, 1.61], "Si": [2.18]}, "largest_move_of_a_host_atom_Å": 0.21, "the_cell's_moment_μB": 1, "moment_on_the_guest_μB": 0.35, "highest_filled_orbital": {"eV": 1.04, "percent_on_the_guest": 40}, "lowest_empty_orbital": {"eV": 3.68, "percent_on_the_guest": 38}}, "+1": {"nearest_atoms_Å": {"N": [1.47, 1.65, 1.65, 1.74]}, "largest_move_of_a_host_atom_Å": 2.03, "the_cell's_moment_μB": 0, "highest_filled_orbital": {"eV": 0.51, "percent_on_the_guest": 1}, "lowest_empty_orbital": {"eV": 4.89, "percent_on_the_guest": 0}}, "0": {"nearest_atoms_Å": {"N": [1.49, 1.54, 1.62, 1.97]}, "largest_move_of_a_host_atom_Å": 2.22, "the_cell's_moment_μB": 1, "moment_on_the_guest_μB": 0.01, "highest_filled_orbital": {"eV": 2.96, "percent_on_the_guest": 1}, "lowest_empty_orbital": {"eV": 4.99, "percent_on_the_guest": 2}}, "-1": {"nearest_atoms_Å": {"N": [1.39], "Si": [1.88, 1.89, 2.22]}, "largest_move_of_a_host_atom_Å": 1.53, "the_cell's_moment_μB": 0, "highest_filled_orbital": {"eV": 1.04, "percent_on_the_guest": 22}, "lowest_empty_orbital": {"eV": 4.46, "percent_on_the_guest": 32}}, "-3": {"nearest_atoms_Å": {"N": [1.52], "Si": [1.86, 1.86, 1.89]}, "largest_move_of_a_host_atom_Å": 1.91, "the_cell's_moment_μB": 0, "highest_filled_orbital": {"eV": 1.63, "percent_on_the_guest": 11}, "lowest_empty_orbital": {"eV": 6.11, "percent_on_the_guest": 2}}}}, "DD-RSH-CAM": {"moments_and_shares": "Hirshfeld's and Voronoi's, in our DFT code", "by_charge": {"+3": {"nearest_atoms_Å": {"N": [1.44, 1.44, 1.51], "Si": [2.13]}, "largest_move_of_a_host_atom_Å": 0.27, "the_cell's_moment_μB": 0, "highest_filled_orbital": {"eV": -0.44, "percent_on_the_guest": 0}, "lowest_empty_orbital": {"eV": 4.31, "percent_on_the_guest": 38}}, "+2": {"nearest_atoms_Å": {"N": [1.51, 1.51, 1.6], "Si": [2.18]}, "largest_move_of_a_host_atom_Å": 0.21, "the_cell's_moment_μB": 1, "moment_on_the_guest_μB": 0.36, "highest_filled_orbital": {"eV": 1.14, "percent_on_the_guest": 40}, "lowest_empty_orbital": {"eV": 4.85, "percent_on_the_guest": 37}}, "+1": {"nearest_atoms_Å": {"N": [1.47, 1.64, 1.65, 1.77]}, "largest_move_of_a_host_atom_Å": 2.0, "the_cell's_moment_μB": 0, "highest_filled_orbital": {"eV": 0.74, "percent_on_the_guest": 1}, "lowest_empty_orbital": {"eV": 6.08, "percent_on_the_guest": 0}}, "-1": {"nearest_atoms_Å": {"N": [1.38], "Si": [1.88, 1.9, 2.24]}, "largest_move_of_a_host_atom_Å": 1.5, "the_cell's_moment_μB": 0, "highest_filled_orbital": {"eV": 1.14, "percent_on_the_guest": 23}, "lowest_empty_orbital": {"eV": 5.66, "percent_on_the_guest": 33}}, "-3": {"nearest_atoms_Å": {"N": [1.52], "Si": [1.87, 1.87, 1.9]}, "largest_move_of_a_host_atom_Å": 1.91, "the_cell's_moment_μB": 0, "highest_filled_orbital": {"eV": 1.66, "percent_on_the_guest": 12}, "lowest_empty_orbital": {"eV": 7.21, "percent_on_the_guest": 2}}, "-5": {"nearest_atoms_Å": {"Si": [1.81, 1.81, 1.81], "N": [2.91]}, "largest_move_of_a_host_atom_Å": 3.54, "the_cell's_moment_μB": 0, "highest_filled_orbital": {"eV": 3.41, "percent_on_the_guest": 45}, "lowest_empty_orbital": {"eV": 7.02, "percent_on_the_guest": 0}}}}}, "structure": {"host": {"relaxed_in": "r²SCAN", "relaxed_by": "our DFT code", "cell": {"a": 7.606, "c": 2.906}, "sites": [["Si", "6h", 0.1754, 0.406, 0.25], ["N", "2c", "1/3", "2/3", 0.25], ["N", "6h", 0.3303, 0.2991, 0.25]], "starting_structure": "a measured one from the Crystallography Open Database"}, "defect_in_r²SCAN": {"supercell_vectors_Å": [[3.803, -6.587, 5.812], [-7.606, 0.0, 5.812], [-3.803, -6.587, -5.812]], "the_16_nearest_atoms_from_the_guest_by_charge_Å": {"+3": [["N", 0.22, -0.57, -1.31], ["N", 0.23, -0.57, 1.31], ["N", -0.97, 1.16, 0.0], ["Si", -1.32, 0.42, -1.62], ["Si", -1.31, 0.42, 1.62], ["Si", 1.98, 0.11, -1.47], ["Si", 1.99, 0.1, 1.49], ["N", 2.69, -0.41, 0.01], ["Si", 0.05, -2.44, -1.44], ["Si", 0.04, -2.44, 1.45], ["N", 1.7, 1.78, -1.44], ["N", 1.71, 1.78, 1.46], ["N", -0.78, -2.84, 0.0], ["N", -2.6, -0.62, 1.47], ["N", -2.61, -0.62, -1.47], ["Si", 1.7, 2.74, 0.01]], "+2": [["N", 0.02, -0.71, -1.34], ["N", 0.03, -0.71, 1.34], ["N", -1.19, 1.07, 0.0], ["Si", -1.49, 0.27, 1.58], ["Si", -1.49, 0.27, -1.59], ["Si", 1.74, -0.02, -1.43], ["Si", 1.74, -0.03, 1.44], ["N", 2.53, -0.57, 0.0], ["N", 1.53, 1.68, -1.47], ["N", 1.55, 1.67, 1.47], ["Si", -0.15, -2.53, -1.45], ["Si", -0.15, -2.54, 1.45], ["Si", 1.5, 2.6, 0.0], ["N", -0.98, -2.96, 0.0], ["N", -2.8, -0.77, 1.46], ["N", -2.8, -0.76, -1.47]], "+1": [["N", 0.19, 1.46, 0.0], ["N", -0.69, -0.76, 1.29], ["N", -0.69, -0.77, -1.29], ["N", 1.51, -0.87, 0.0], ["Si", 0.13, -2.21, -0.01], ["Si", -1.17, 2.55, 0.0], ["Si", 1.78, 2.17, 0.0], ["Si", 0.04, -0.2, 2.85], ["Si", 0.03, -0.21, -2.86], ["N", -2.59, 1.57, 0.0], ["Si", -2.24, -1.67, 1.44], ["Si", 2.47, -1.31, -1.46], ["Si", 2.46, -1.31, 1.46], ["Si", -2.25, -1.68, -1.45], ["N", 0.21, 1.52, 2.88], ["N", 0.2, 1.51, -2.89]], "0": [["N", 0.35, 1.45, -0.06], ["N", -0.63, -0.57, 1.29], ["N", -0.57, -0.71, -1.34], ["N", 1.73, -0.95, -0.09], ["Si", 0.48, -2.33, -0.58], ["Si", -0.99, 2.56, -0.06], ["Si", 0.19, -0.16, 2.78], ["N", -2.42, 1.58, -0.07], ["Si", 1.95, 2.14, -0.05], ["Si", 0.21, -0.2, -2.9], ["Si", -2.0, -1.66, 1.37], ["Si", -2.08, -1.68, -1.5], ["Si", 2.61, -1.35, 1.38], ["N", 0.4, 1.55, 2.84], ["N", 0.39, 1.51, -2.94], ["Si", 2.66, -1.34, -1.53]], "-2": [["N", 0.95, -1.16, 0.0], ["Si", -1.71, -0.73, 0.0], ["Si", 0.63, 0.89, -1.53], ["Si", 0.63, 0.88, 1.54], ["Si", 2.64, -0.45, 0.0], ["N", 2.28, 0.32, 1.57], ["N", 2.27, 0.31, -1.58], ["N", -1.74, -1.7, 1.48], ["N", -1.76, -1.69, -1.49], ["N", -0.21, 0.31, 2.97], ["N", -0.23, 0.35, -2.97], ["N", -3.07, 0.35, -0.02], ["N", 0.8, 2.62, -1.51], ["N", 0.8, 2.62, 1.52], ["Si", -1.61, -0.7, 2.88], ["Si", -1.62, -0.68, -2.89]], "-3": [["N", -1.51, 0.19, 0.0], ["Si", 0.4, 0.99, -1.52], ["Si", 0.38, 0.97, 1.54], ["Si", 0.47, -1.83, 0.02], ["N", -1.12, -2.5, 0.03], ["N", -1.02, 1.98, 1.65], ["Si", -2.46, -1.3, 0.01], ["N", -1.0, 2.02, -1.65], ["N", 0.44, -0.03, -2.97], ["Si", -2.48, 1.1, -1.31], ["N", 0.39, -0.05, 2.99], ["Si", -2.49, 1.07, 1.32], ["N", 1.37, -2.3, -1.44], ["N", 1.37, -2.28, 1.48], ["N", 1.82, 1.95, 1.49], ["N", 1.83, 1.96, -1.48]]}}}, "notes": {"on all the methods": ["Charges from +3 to −5 were calculated, in a supercell of 84 atoms whose images lie 9.6 Å apart. There, at one mean-value k-point, away from Γ, VASP relaxed 170 defect structures with PBEsol, and then, with r²SCAN, the best at each charge that the defect held. A relaxation stops, often at its first step in the second functional, once it is predicted to gain under 4 meV more in the first or 8 meV in the second (16 after its first step), and that gain is counted. One that runs out of steps may have up to 50 meV left. The size correction (after Kumagai and Oba) uses a static permittivity of 7.7 to 7.8 by axis. Of the structures in PBEsol, 96 began from random places, at charges of +3, +2, +1, 0, −1, −3, −4 and −5, and one of these came to no usable end. Where PBEsol left other forms near the best there, the lowest few were relaxed in r²SCAN too. Last, 15 in PBEsol began from the best structure of a nearby charge, which led to a lower state at a charge of −3. That stage, with its finds carried to nearby charges, lowered the first supercell's own state by 0.69 eV at −3. After all that, three more structures were supplied, since other runs of ours suggested a lower state or a further stable charge. At −1 there was one that we had reached by relaxations, at this charge or others, from a structure that a separate search of ours by DFT had found for the same defect in another supercell. At −2 and −3 there were two that we had reached by relaxations, at this charge or others, from a structure that our searches by DFT had found for another guest in this crystal. Each was relaxed in r²SCAN in the first supercell and, if it was sound there, in the larger one, which decides. That lowered r²SCAN's own state by 0.86 eV at −1, 2.02 eV at −2 and 1.45 eV at −3. Each form that we had reached so was also tried in PBEsol at any nearby charge where it seemed promising, and only the best were supplied.", "But for what was supplied, only its likeliest places and some random ones were calculated, so a lower one may have been missed.", "A guest that takes a host atom's site, and leaves that atom between the others, can count as this defect too, but the search often misses such forms. The values aren't compared with those of the two as separate defects, which may cost less.", "Only the nearest neighbours are listed, so longer bonds may be left out.", "Every value leaves out spin–orbit coupling, which in r²SCAN hardly changes the host's gap.", "The host was relaxed with its symmetry kept. On a coarser k-mesh that both codes took, VASP's gap with the supercell's PAW files differs from our DFT code's in HSE06 by −0.003 eV (−0.1%), and in DD-RSH-CAM by +0.005 eV (+0.1%).", "DD-RSH-CAM's share of exact exchange comes from the electronic permittivity in r²SCAN, and wasn't made self-consistent. Fitted to the screening in the random-phase approximation on r²SCAN's bands, its inverse range is 1.46 Å⁻¹.", "The search can still miss a lower structure. In 91 settled defects of a random sample, twelve further random starting structures at each charge that they held lowered the least energy at some Fermi level by over 0.1 eV in 11, in r²SCAN's first supercell. The median of those falls was 0.4 eV (17% of the gap), and the largest 1.9 eV. Counting unstable charges too, 27 of 424 states fell by over 0.1 eV. This record's values include no such further random structures.", "To scale any error here, 0.1 eV is 1.7% of this crystal's gap in HSE06. The tests and other runs of ours that the methods' notes cite mostly used earlier builds of the programs."], "on r²SCAN": ["Aligned by the mean electrostatic potential, HSE06's valence-band top lies 0.69 eV below r²SCAN's, and its conduction-band bottom 0.10 eV above r²SCAN's, whose gap is 4.98 eV with the supercell's settings. Unless it is said below, a deep level stays put while those edges move, so its depth changes by that edge's shift.", "With r²SCAN, VASP also relaxed the states that are stable or nearly so in a larger supercell, of 168 atoms whose images lie 13.2 Å apart, and corrected them likewise. That changed their energies by +0.03 eV at +3, +0.04 eV at +2, −0.01 eV at +1, −0.13 eV at 0, −0.02 eV at −1, +0.06 eV at −2, −0.15 eV at −3, +0.66 eV at −4 and +0.75 eV at −5. The results include those changes, while the structures and the relaxation that follows a capture are the first cell's. Any other charge takes the change of the nearest one that was repeated. Counting from the valence-band top, the first cell alone gave (+3/+2) at 1.06 eV; (+2/+1) at 1.76 eV; (+1/−2) at 3.52 eV; (−2/−3) at 4.07 eV; (−3/−4) at 5.59 eV. A still larger cell might move (+1/0) and (−2/−3) by up to as much again, either way. For the charge 0 the larger cell seems to have fallen into a lower form. Relaxed again in r²SCAN from HSE06's structure, the first cell reaches a like one, 0.13 eV below its earlier state. So at that charge r²SCAN's structure, orbitals and any capture are that form's, as are any single points on it, while its energy is still the larger cell's.", "The level (0/−2) takes more than one electron at once, but there the charge −1 lies 0.02 eV higher, so near that a negative U isn't shown.", "At a charge of +3, it has 3 N at 1.44 to 1.51 Å. At a charge of +2, with one unpaired electron and 61% of the atoms' spin on one B, it has 3 N at 1.51 to 1.60 Å. At a charge of +1, it has 4 N at 1.47 to 1.74 Å, and one Si atom has moved 2.0 Å away from it. At a charge of 0, with one unpaired electron and 62% of the atoms' spin on one Si, it has 3 N at 1.50 to 1.62 Å, and one Si atom has moved 2.2 Å away from it. At a charge of −2, with one unpaired electron and 74% of the atoms' spin on one N, it has 1 N at 1.50 Å, and one N atom has moved 1.9 Å off its site.", "At a charge of −1 it or the atoms near it can rearrange, but the best such structure that was found misses being stable by 0.02 eV where it comes nearest: it has 1 N at 1.39 Å, and one N atom has moved 1.5 Å away from it.", "From its element at 0 K, whatever else that would form, it costs 0.51 eV less.", "At a charge of 0 the defect can capture a hole from the valence-band top, which frees 3.46 eV. The atoms then move, by 3.3 amu^½ Å in mass-weighted distance, and give 0.86 eV to phonons, so the emission peaks at 2.59 eV. Of that relaxation, 0.19 eV is the correction for the cell's size, mostly for the ions' polarisation beyond it. The motion and its forces are only those within the cell. By the forces that set off that motion, the phonons' mean energy is 69 meV, and so the Huang–Rhys factor is 13. That makes the band 0.57 eV wide at half its height in the cold, and 0.61 eV at 300 K. The two states' parabolas cross 1.9 eV up, which is the classical barrier to capture without light. Any error in HSE06's gap passes into these energies. Stiff modes rule the phonons' mean energy, so the Huang–Rhys factor is a lower bound. The hole is taken from its band's edge, though by this method it first traps itself in this crystal, by 0.16 eV, which would lower the zero-phonon line by as much. In our tests of an earlier version of this method in GaN, emission peaks were 0.15 to 0.9 eV too low, or 4 to 26% of its gap.", "N₂ is taken as no richer than at 1000 K and 1 bar, and all else is at 0 K.", "The size correction reaches 3.9 eV in the first supercell, so the energy at a charge of +3, −3, −4 and −5 is less sure. Its structure at a charge of −3 isn't described here, and may differ by bonds that are broken or made. HSE06 often makes so wide a gap too narrow, by a few tenths of an eV or, in the widest, by over 2 eV, so levels may lie further from one edge or both than is given, and one just inside the true gap may be missed. The edges' error also passes into the formation energies of charged states, and of those with a shallow or localised carrier.", "The chemical potentials rest on energies at 0 K in r²SCAN, by our DFT code, of the elements, the host and any competing phases, each relaxed within its symmetry and searched for lower magnetic states in small cells. Those phases were picked from lists of known and predicted crystals by earlier calculations and learned potentials' estimates, so one may have been missed. Unmeasured cells that seem to be only the host with a little of the guest weren't counted.", "At a charge of +1 and 0 it has in effect taken one Si's site in the first supercell, so the atom without a site is the host's.", "At a charge of −2 and −3 it has in effect taken one N's site in the first supercell, so the atom without a site is the host's."], "on HSE06": ["Our DFT code then relaxed the perfect cell and 14 of the defect's structures in HSE06, on the same lattice. The perfect cell's atoms hardly moved. The valence-band top and the gap of 5.77 eV are HSE06's by our DFT code for the crystal's own cell, whose atoms were relaxed likewise, but on a k-mesh and with its symmetry kept. That hardly changed the gap.", "At each structure's end our DFT code searched for a lower electronic state, with the net spin free. The atoms were held in that search, so it can miss a state that is lower only once they have moved. For the states that count it found none more than 0.03 eV lower.", "At a charge of 0 the defect was also relaxed from the structure and spin that it has in DD-RSH-CAM, which gave the state that counts, whose gain on relaxing is from there. At a charge of −3 the defect was also relaxed from the structure and spin that it has in DD-RSH-CAM, which gave no clearly lower state that it holds tightly. Last, this hybrid relaxed the defect straight from each supplied structure. At −1, −2 and −3 that gave the state that counts, whose gain on relaxing is from there.", "With r²SCAN, VASP also relaxed the states that are stable or nearly so in a larger supercell, of 168 atoms whose images lie 13.2 Å apart, and corrected them likewise. That changed their energies by +0.03 eV at +3, +0.04 eV at +2, −0.01 eV at +1, −0.13 eV at 0, −0.02 eV at −1, +0.06 eV at −2, −0.15 eV at −3, +0.66 eV at −4 and +0.75 eV at −5. HSE06 wasn't run in that cell, and its energies at those charges are given the same changes. A still larger cell might move a level by up to as much again, either way. Any other charge takes the change of the nearest one that was repeated. An exception is a charge of 0, where HSE06's energy is changed by 0.00 eV instead. There the larger cell seems to have fallen into a lower form that HSE06's cell already has, and whose gain would otherwise count twice. Relaxed in r²SCAN from HSE06's structure, and corrected likewise, the first cell too ends below its earlier energy, by at least the part that is left out.", "It takes more than one electron at once, but there the charge −2 lies 0.04 eV higher, so near that a negative U isn't shown.", "At a charge of +3, it has 3 N at 1.44 to 1.51 Å. At a charge of +2, with one unpaired electron and 36% of the atoms' spin on one B, it has 3 N at 1.51 to 1.61 Å. At a charge of +1, it has 4 N at 1.47 to 1.74 Å, and one Si atom has moved 2.0 Å away from it. At a charge of 0, with one unpaired electron and 51% of the atoms' spin on one Si, it has 3 N at 1.49 to 1.62 Å, and one Si atom has moved 2.2 Å away from it. At a charge of −1, it has 1 N at 1.39 Å, and one N atom has moved 1.5 Å away from it.", "At a charge of −5 it can rearrange, but the best such structure that was found misses being stable by 0.64 eV where it comes nearest: it has 3 Si at 1.80 Å, and one N atom has moved 3.5 Å away from it.", "The defect's own relaxation in HSE06 gained 0.01 eV at +3, 0.01 eV at +2, 0.01 eV at +1, 0.01 eV at 0, 0.01 eV at −1, 0.01 eV at −2, 0.01 eV at −3, 0.02 eV at −4 and 0.02 eV at −5.", "At a charge of 0 the defect can capture a hole from the valence-band top, which frees 3.48 eV. The atoms then move, by 3.3 amu^½ Å in mass-weighted distance, and give 0.92 eV to phonons, so the emission peaks at 2.57 eV. Of that relaxation, 0.20 eV is the correction for the cell's size, mostly for the ions' polarisation beyond it. The motion and its forces are only those within the cell. By the forces that set off that motion, the phonons' mean energy is 69 meV, and so the Huang–Rhys factor is 13. That makes the band 0.59 eV wide at half its height in the cold, and 0.63 eV at 300 K. The two states' parabolas cross 1.8 eV up, which is the classical barrier to capture without light. Any error in HSE06's gap passes into these energies. Stiff modes rule the phonons' mean energy, so the Huang–Rhys factor is a lower bound. This hybrid's light, as it's calculated here, wasn't checked against measurement.", "The charge 0 is stable by only 0.03 eV, which is within this method's error, so it may not be stable at all. HSE06 often makes so wide a gap too narrow, by a few tenths of an eV or, in the widest, by over 2 eV, so levels may lie further from one edge or both than is given, and one just inside the true gap may be missed.", "At a charge of +1 and 0 it has in effect taken one Si's site in the first supercell, so the atom without a site is the host's.", "At a charge of −1 and −3 it has in effect taken one N's site in the first supercell, so the atom without a site is the host's."], "on DD-RSH-CAM": ["Our DFT code then relaxed the perfect cell and 14 of the defect's structures in DD-RSH-CAM, on the same lattice. The perfect cell's atoms moved by up to 0.01 Å, which gained 0.00 eV, and the defect's structures were given the same moves beforehand. The valence-band top and the gap of 6.87 eV are DD-RSH-CAM's by our DFT code for the crystal's own cell, whose atoms were relaxed likewise, but on a k-mesh and with its symmetry kept. That hardly changed the gap. DD-RSH-CAM's share of exact exchange falls from 100% at short range to 25% at long range, which is the inverse of the crystal's electronic permittivity, and is half way between at 0.3 Å.", "At each structure's end our DFT code searched for a lower electronic state, with the net spin free. The atoms were held in that search, so it can miss a state that is lower only once they have moved. For the states that count it found none more than 0.03 eV lower.", "At a charge of 0 the defect was also relaxed from the structure and spin that it has in HSE06, which gave no clearly lower state that it holds tightly. At a charge of −3 the defect was also relaxed from the structure and spin that it has in HSE06, which gave no clearly lower state that it holds tightly. Last, this hybrid relaxed the defect straight from each supplied structure. At −1, −2 and −3 that gave the state that counts, whose gain on relaxing is from there.", "With r²SCAN, VASP also relaxed the states that are stable or nearly so in a larger supercell, of 168 atoms whose images lie 13.2 Å apart, and corrected them likewise. That changed their energies by +0.03 eV at +3, +0.04 eV at +2, −0.01 eV at +1, −0.13 eV at 0, −0.02 eV at −1, +0.06 eV at −2, −0.15 eV at −3, +0.66 eV at −4 and +0.75 eV at −5. DD-RSH-CAM wasn't run in that cell, and its energies at those charges are given the same changes. A still larger cell might move a level by up to as much again, either way. Any other charge takes the change of the nearest one that was repeated. An exception is a charge of 0, where DD-RSH-CAM's energy is changed by 0.00 eV instead. There the larger cell seems to have fallen into a lower form that DD-RSH-CAM's cell already has, and whose gain would otherwise count twice. Relaxed in r²SCAN from DD-RSH-CAM's structure, and corrected likewise, the first cell too ends below its earlier energy, by at least the part that is left out.", "It takes more than one electron at once (negative U), and there the charge −4 lies 0.42 eV higher.", "That puts (+3/+2) 4.69 eV, (+2/+1) 4.05 eV, (+1/0) 2.31 eV, (0/−2) 2.17 eV and (−2/−3) 1.91 eV below HSE06's conduction-band bottom.", "At a charge of +3, it has 3 N at 1.44 to 1.51 Å. At a charge of +2, with one unpaired electron and 36% of the atoms' spin on one B, it has 3 N at 1.51 to 1.60 Å. At a charge of +1, it has 4 N at 1.47 to 1.77 Å, and one Si atom has moved 2.0 Å away from it. At a charge of −1, it has 1 N at 1.38 Å, and one N atom has moved 1.5 Å away from it. At a charge of −3, it has 1 N at 1.52 Å, and one N atom has moved 1.9 Å off its site.", "The defect's own relaxation in DD-RSH-CAM gained 0.02 eV at +3, 0.02 eV at +2, 0.02 eV at +1, 0.17 eV at 0, 0.04 eV at −1, 0.01 eV at −2, 0.03 eV at −3, 0.05 eV at −4 and 0.05 eV at −5.", "The following capture's numbers are only for information, and aren't settled, since one of its two states isn't counted as stable. At a charge of −1 the defect can capture a hole from the valence-band top, which frees 4.00 eV. The atoms then rearrange, by 14.6 amu^½ Å in mass-weighted distance, and give 2.40 eV to phonons, so the emission peaks at 1.60 eV. Of that relaxation, 0.24 eV is the correction for the cell's size, mostly for the ions' polarisation beyond it. The motion and its forces are only those within the cell. An atom moves by 1.5 Å or more, even to the nearest copy of the final structure. Any error in DD-RSH-CAM's gap passes into these energies. So this capture's relaxation may include a step from one well to another, which one pair of parabolas doesn't describe, and no phonon energy, Huang–Rhys factor, barrier or width is given. This capture is at the level (0/−1), 4.00 eV above the valence-band top and 2.87 eV below the conduction-band bottom. That isn't among the levels above, since the state at a charge of 0 misses being stable by 0.07 eV where it comes nearest. In that state, with one unpaired electron and 51% of the atoms' spin on one Si, it has 3 N at 1.49 to 1.62 Å, and one Si atom has moved 2.2 Å away from it.", "That near the conduction-band bottom, and at so high a charge, (−3/−5) may not lie in the gap at all, given the error of the correction for the cell's size. At a charge of −5 the correction for the cell's size is 4.3 eV. It takes the charge as a point, and hasn't been tested here at so high a charge, so what rests on that state is less sure than usual.", "In the study in r²SCAN, the last electron at a charge of −5 is bound hardly more deeply, if at all, than one that traps itself in the perfect crystal, which gains perhaps 0.28 eV with its self-interaction avoided. So it may belong or pass to the host, and that charge may not be stable.", "At a charge of +1 it has in effect taken one Si's site in the first supercell, so the atom without a site is the host's.", "At a charge of −1, −3 and −5 it has in effect taken one N's site in the first supercell, so the atom without a site is the host's."]}, "run_times": ["HSE06 single point, with a search for lower states, in our DFT code (84 atoms): 217 s on 8 vCPUs (AMD EPYC).", "HSE06 relaxation, with a search for lower states, in our DFT code, 2 runs (84 to 85 atoms): 9 to 21 s each on one H200.", "HSE06 band edges of the host in our DFT code (14 atoms): 9 s on 16 vCPUs (AMD EPYC).", "HSE06 relaxation of the host's own cell in our DFT code (14 atoms): 15 s on 8 vCPUs (AMD EPYC).", "HSE06 band edges of the host in our DFT code (14 atoms): 36 s on 8 vCPUs (Intel Xeon).", "HSE06 relaxation, with a search for lower states, in our DFT code, 10 runs (85 atoms): 233 to 639 s each on 8 vCPUs (AMD EPYC, Intel Xeon).", "DD-RSH-CAM single point, with a search for lower states, in our DFT code (84 atoms): 264 s on 8 vCPUs (AMD EPYC).", "DD-RSH-CAM relaxation, with a search for lower states, in our DFT code, 2 runs (84 to 85 atoms): 12 to 34 s each on one H200.", "DD-RSH-CAM band edges of the host in our DFT code (14 atoms): 12 s on 16 vCPUs (AMD EPYC).", "DD-RSH-CAM relaxation of the host's own cell in our DFT code (14 atoms): 55 s on 8 vCPUs (Intel Xeon).", "DD-RSH-CAM band edges of the host in our DFT code (14 atoms): 49 s on 8 vCPUs (Intel Xeon).", "DD-RSH-CAM relaxation, with a search for lower states, in our DFT code, 10 runs (85 atoms): 312 to 1,207 s each on 8 vCPUs (AMD EPYC, Intel Xeon).", "HSE06 relaxation, with a search for lower states, in our DFT code, 3 runs (85 atoms): 13 to 22 s each on one H100.", "HSE06 single point, with a search for lower states, in our DFT code (85 atoms): 11 s on one H100.", "DD-RSH-CAM relaxation, with a search for lower states, in our DFT code, 4 runs (85 atoms): 19 to 23 s each on one H100.", "DD-RSH-CAM single point, with a search for lower states, in our DFT code (85 atoms): 18 s on one H100.", "HSE06 single point of a reference in our DFT code (12 atoms): 19 s on 8 vCPUs (AMD EPYC).", "r²SCAN single point, with a search for lower states, in our DFT code, 7 runs (84 to 85 atoms): 28 to 64 s each on 8 vCPUs (AMD EPYC, Intel Xeon).", "r²SCAN single point of a reference in our DFT code (12 atoms): 3 s on 8 vCPUs (AMD EPYC).", "G₀W₀ of the host in our DFT code (14 atoms): 8 s on 16 vCPUs (AMD EPYC).", "G₀W₀ of a doped supercell in our DFT code, 4 runs (85 atoms): 49 to 141 s each on 16 vCPUs (AMD EPYC 9755, Intel Xeon, Intel Xeon 6975P-C)."]}